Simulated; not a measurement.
{"formula": "BaRh2SnGe", "space_group": "I4mm", "property": "Bader charges", "method": {"name": "r²SCAN, with Bader's analysis of the density", "program": "our DFT code", "known_error": "In our tests on over 100 crystals, our DFT code's and VASP's mean charges of an element differed by 0.01 e in the median, and by about 0.3 e at most, in perchlorates, where our DFT code's match a calculation with all the electrons."}, "notes": ["A Bader charge is not an oxidation state: in a salt it's usually smaller, and in an alloy it also counts how the atoms share the space.", "Our own script averages the atoms' charges, and gives any maximum of the density on a bond between two like atoms of a non-metal or metalloid to those atoms.", "Electrons between the atoms, as in an electride, count as an atom's unless the density has a maximum there.", "The values leave out spin–orbit coupling."], "structure": {"cell": {"a": 4.306, "c": 12.368}, "sites": [["Ba", "2a", 0, 0, 0], ["Rh", "4b", 0, 0.5, 0.2309], ["Sn", "2a", 0, 0, 0.3499], ["Ge", "2a", 0, 0, 0.6402]], "relaxed_in": "r²SCAN", "starting_structure": "a calculated one from the Open Quantum Materials Database"}, "values": {"mean_charges_e": {"Ba": 1.29, "Rh": -0.63, "Sn": 0.03, "Ge": -0.07}, "mean_basin_volumes_Å3": {"Ba": 26.6, "Rh": 21.0, "Sn": 25.8, "Ge": 20.1}}, "ground_state": {"method": "r²SCAN", "program": "our DFT code", "energy_above_hull_meV_per_atom": 6, "magnetic_order": "none"}, "run_times": {"this_property": ["Our DFT code, r²SCAN single point with Bader charges (5 atoms, 800 k-points): 26 s on 4 vCPUs (AMD EPYC)."]}}